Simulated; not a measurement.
{"formula": "Mn2(CO3)3", "space_group": "P1", "property": "altermagnetism and spin splitting", "method": {"name": "r²SCAN+U (U = 1.7 eV on Mn)", "program": "dft", "known_error": "Its classing of a given order agreed with a second analysis for all 137 antiferromagnets in our tests, so it is as sure as the calculated order and structure."}, "notes": ["The remaining notes are on the crystal's structure and ground state.", "In our tests on oxides, the gap in r²SCAN with a U missed measured ones by 0.5 eV on average, and was about as often too wide as too narrow.", "r²SCAN+U can choose the wrong magnetic order, or give one to a crystal that really has none.", "With a U, an order of the d orbitals can distort a crystal far more than it really does."], "caution": "The crystal's structure or ground state is in some doubt; see the notes after the results.", "structure": {"cell": {"a": 7.525, "b": 7.559, "c": 7.578, "alpha": 107.67, "beta": 105.69, "gamma": 106.74}, "sites": [["Mn", "1a", 0, 0, 0], ["Mn", "1a", 0.0671, 0.3939, 0.5435], ["Mn", "1a", 0.3858, 0.5154, 0.0641], ["Mn", "1a", 0.5212, 0.0539, 0.381], ["C", "1a", 0.1697, 0.7571, 0.9546], ["C", "1a", 0.3174, 0.6796, 0.4288], ["C", "1a", 0.4305, 0.3197, 0.6812], ["C", "1a", 0.6784, 0.4182, 0.3228], ["C", "1a", 0.7701, 0.9373, 0.1558], ["C", "1a", 0.9338, 0.1368, 0.7487], ["O", "1a", 0.0515, 0.7904, 0.8247], ["O", "1a", 0.1127, 0.2084, 0.8951], ["O", "1a", 0.2096, 0.5993, 0.893], ["O", "1a", 0.2367, 0.8795, 0.1389], ["O", "1a", 0.2548, 0.2682, 0.5489], ["O", "1a", 0.257, 0.6319, 0.5565], ["O", "1a", 0.2643, 0.5392, 0.2539], ["O", "1a", 0.4268, 0.8648, 0.4865], ["O", "1a", 0.4892, 0.4264, 0.8682], ["O", "1a", 0.5427, 0.237, 0.2569], ["O", "1a", 0.5576, 0.2624, 0.6257], ["O", "1a", 0.6223, 0.8861, 0.206], ["O", "1a", 0.6282, 0.543, 0.2613], ["O", "1a", 0.7949, 0.0005, 0.7518], ["O", "1a", 0.8081, 0.8028, 0.0397], ["O", "1a", 0.8581, 0.48, 0.4446], ["O", "1a", 0.8927, 0.1227, 0.2063], ["O", "1a", 0.8987, 0.1986, 0.6071]], "relaxed_in": "r²SCAN+U (U = 1.7 eV on Mn)", "starting_structure": "a calculated one from the Alexandria database"}, "values": {"is_altermagnet": false, "largest_spin_moment_within_a_sphere_μB": 3.42}, "ground_state": {"method": "r²SCAN+U", "program": "dft", "energy_above_hull_meV_per_atom": 70, "magnetic_order": "antiferromagnetic"}, "notes_on_the_results": {"notes": ["In the calculated order, spins are opposed in all of the Mn2–Mn3 pairs at 3.68 Å and in all of the Mn3–Mn4 pairs at 3.71 Å. An element's sites are numbered as they come in the structure. The real crystal's pattern can be another.", "It isn't an altermagnet, since a translation takes one spin's atoms to the other's, which makes the two spins' bands the same at every k-point. None of the orders that were searched is one.", "The remaining notes are on the crystal's structure and ground state.", "The crystal's relaxation began in space group R3 with 28 atoms in the primitive cell, and didn't keep that symmetry."]}}